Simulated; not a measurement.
{"formula": "KFePdF6", "space_group": "P312", "property": "magnetic ground state among collinear orders", "method": {"name": "r²SCAN+U (U = 2.5 eV on Fe)", "program": "dft", "known_error": "On oxides and halides with a U in our tests, it told rightly whether a magnet has a net moment or is an antiferromagnet in 158 of 184, missed measured ordered moments by 0.3 μB on average, and gave an order to 10 of 11 that really have none. Its competing phases and elements may have used any of our builds. Put on one zero, their energies agreed within 0.13 meV per atom in nine of ten, but about one magnetic run in fifty ended in another state."}, "notes": ["The moments are spins alone, and a site's is that within a sphere whose radius is about 0.4 of its atom's shortest bond."], "caution": "Some of these results are doubtful; see the notes after them.", "structure": {"cell": {"a": 5.547, "c": 5.535}, "sites": [["K", "1a", 0, 0, 0], ["Fe", "1d", "1/3", "2/3", 0.5], ["Pd", "1f", "2/3", "1/3", 0.5], ["F", "6l", 0.0311, 0.3856, 0.3046]], "relaxed_in": "r²SCAN+U (U = 2.5 eV on Fe)", "starting_structure": "a calculated one from the Alexandria database"}, "values": {"magnetic_order": "ferrimagnetic", "kind_of_order_is_decided_in_this_method": false, "net_moment_μB_per_formula_unit": 3.0, "magnetisation_T": 0.24, "site_moments_μB": {"Fe": 4.09, "Pd": -1.42}, "list_of_orders": [{"order": "spins opposed in all of the Fe–Pd pairs at 3.18 Å and all of the Fe–Fe pairs at 5.62 Å", "energy_meV_per_magnetic_atom": -3.6}, {"order": "the ground state's order (spins opposed in all of the Fe–Pd pairs at 3.18 Å and none of the Fe–Fe pairs at 5.62 Å)", "energy_meV_per_magnetic_atom": -3.6}, {"order": "spins opposed in 2/3 of the Fe–Pd pairs at 3.18 Å and half of the Fe–Fe pairs at 5.62 Å", "energy_meV_per_magnetic_atom": -2.5}, {"order": "parallel spins", "energy_meV_per_magnetic_atom": 0}]}, "ground_state": {"method": "r²SCAN+U", "program": "dft", "energy_above_hull_meV_per_atom": 35}, "notes_on_the_results": {"notes": ["By their coarse meshes of k-points, the list's energies can be several meV off.", "The magnetic order is undecided, since the lowest states are too close to rank with confidence. One of them has opposed spins and no net moment, and the values are for another. Spins are opposed in all of the Fe–Pd pairs at 3.20 Å.", "This is the lowest state found from 11 collinear starts. The list's distances and energies, per Fe or Pd atom, are from rougher runs with fewer k-points, on the structure relaxed from parallel spins. With the two compared states relaxed and with the full k-points, this state lies 7.3 meV per Fe or Pd atom below parallel spins. The list leaves out further states, from −2.5 up.", "The crystal has moments on Pd, which has no U, and in our tests on such compounds the gap in r²SCAN+U was typically a third of HSE06's."]}}